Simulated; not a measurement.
{"formula": "NaSbS2", "space_group": "C2/c", "property": "relaxed structure and ground state", "method": {"name": "optB86b-vdW", "program": "VASP 6.6.1", "in_general": "The crystal is relaxed with density functional theory in VASP, a plane-wave PAW code, using optB86b-vdW, a nonlocal van der Waals functional, with spin. DFT starts from a learned potential's guess (PET-MAD or PET-OMat) where that lies near the starting structure, and from the starting structure too where the guess goes far. A few collinear magnetic orders are tried wherever a moment survives, and the relaxation keeps the starting symmetry unless such an order lowers it. All this is at 0 K, for perfectly ordered crystals, without zero-point energy, spin–orbit coupling or a Hubbard U. VASP gives the energies, forces and stresses, and our own optimiser moves the atoms and the cell, with the stress corrected for the finite cutoff.", "caveats": ["It was published in P-1, but has C2/c within 0.1 Å."]}, "structure": {"cell": {"a": 8.141, "b": 8.182, "c": 6.863, "beta": 124.13}, "sites": [["Na", "4e", 0, 0.1331, 0.25], ["Sb", "4e", 0, 0.6042, 0.25], ["S", "8f", 0.2261, 0.4049, 0.2396]], "relaxed_in": "optB86b-vdW", "starting_structure": "a measured one from the Crystallography Open Database", "before_relaxation": {"space_group": "P-1", "cell": {"a": 5.825, "b": 5.828, "c": 6.833, "alpha": 113.46, "beta": 113.48, "gamma": 90.07}, "sites": [["Na", "2i", 0.1338, 0.3684, 0.2495], ["Sb", "2i", 0.3972, 0.1027, 0.75], ["S", "2i", 0.1907, 0.8681, 0.2594], ["S", "2i", 0.3681, 0.6909, 0.7601]]}}, "values": {"volume_Å3_per_atom": 23.65, "density_g_per_cm3": 3.67, "formation_energy_eV_per_atom": -0.748, "band_gap_eV": 0.66, "least_direct_gap_eV": 0.79, "magnetic_order": "none"}, "measured": ["Measured at an unlisted temperature, in space group P-1: a = 5.825 Å, b = 5.828 Å, c = 6.833 Å, α = 113.46°, β = 113.48° and γ = 90.07° (Zhurnal Strukturnoi Khimii 20, 148, 1979; COD 1530128). The relaxed volume is 1.3% smaller. The relaxed crystal is more symmetric than the measured one: its cell's shape differs by strains of up to 1.1%, and its atoms are displaced by up to 0.07 Å."], "notes_on_the_results": {"notes": ["Relaxed NaSbS₂: space group C2/c, 8 atoms in the primitive cell, 23.65 Å³ per atom, 3.67 g/cm³", "The crystal began in space group P-1 with 8 atoms in the primitive cell, and ended within 0.03 Å of this higher symmetry.", "Neighbours: Na has 6 S (2 at 2.88, 2 at 2.91 and 2 at 2.93 Å) [NaS₆ octahedron, angles 80 to 99°]. Sb has 6 S (2 at 2.49, 2 at 2.78 and 2 at 3.29 Å). S has 3 Sb (1 at 2.49, 1 at 2.78 and 1 at 3.29 Å) and 3 Na (1 at 2.88, 1 at 2.91 and 1 at 2.93 Å). The shortest Sb–Sb distance is 3.83 Å and Na–Sb 3.85 Å.", "Formation energy: −0.748 eV per atom, from bcc Na (space group Im-3m), rhombohedral Sb (space group R-3m) and orthorhombic S₈ (space group Fddd).", "Magnetism: no moments survive from a start with parallel spins.", "Band gap (optB86b-vdW): 0.66 eV, indirect, from the zone-boundary point k = (0, 1, 0) to a point near k = (0.96, 0.01, −0.55). The least direct gap is 0.79 eV, at the zone-boundary point k = (0, 1, 0). Here k is in the reciprocal axes of the conventional cell."]}, "run_times": {"this_calculation": ["VASP, optB86b-vdW single point (8 atoms, 3×3×3 k-mesh, spin-polarised, light settings): 52 s on 16 vCPUs (AMD EPYC).", "The learned potential PET-OMat, finite-difference Hessian to precondition DFT's relaxation, 2 runs (8 atoms): 12 to 13 s each on 4 vCPUs (AMD EPYC).", "VASP, optB86b-vdW relaxation, 2 runs (8 atoms, 7 steps): 3.5 min (3×3×3 k-mesh) and 14 min (150 k-points) on 16 vCPUs (AMD EPYC).", "VASP, optB86b-vdW single point with band energies (8 atoms, 150 k-points, bands at 491 k-points): 5.8 min on 16 vCPUs (AMD EPYC).", "Together these used 6.4 vCPU-hours."]}}